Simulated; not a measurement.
{"formula": "LiSr2BiO", "space_group": "P4/mmm", "property": "relaxed structure and formation energy", "method": {"name": "r²SCAN", "program": "our DFT code", "known_error": "On compounds other than oxides and halides in our tests, it missed measured formation enthalpies by 0.06 eV per atom and volumes by 1.6% on average. Its competing phases and elements may have used any of our builds. Put on one zero, their energies agreed within 0.13 meV per atom in nine of ten, but about one magnetic run in fifty ended in another state."}, "notes": ["A learned potential took the relaxation's first steps, and DFT finished it. No distortion of lower symmetry was looked for, except any that an order of spins or orbitals brings, so the crystal may be unstable against one.", "The hull is built from a list of measured and predicted phases of these elements, in the same method. Most of those were relaxed by a learned potential and then loosely by DFT, which in a few left the potential's cell as it was.", "Without spin–orbit coupling, which lowers free atoms of Tl, Pb, Bi and Po, the cohesive energy is too high.", "The formation energy is relative to bcc Li, fcc Sr (ferromagnetic in r²SCAN, unlike the real metal; the moments lower that metal by about 8 meV per Sr atom), rhombohedral Bi and O₂ molecules.", "Our list of phases has no other structure of this formula, so none was compared.", "Without spin–orbit coupling, the gap in r²SCAN of a compound of Pb, Bi or Po can be far wider than the real one, as it is in PbTe and Bi₂Te₃.", "With spin–orbit coupling a gap in r²SCAN is usually too narrow, so it needn't be nearer the real one than the gap without."], "caution": "Some of these results are doubtful; see the notes after them.", "values": {"formation_energy_eV_per_atom": -1.725, "energy_above_hull_meV_per_atom": 70, "cohesive_energy_eV_per_atom": 3.78, "band_gap_eV": 0.31, "gap_is_direct": true, "least_direct_gap_eV": 0.31, "density_g_per_cm3": 5.63, "volume_Å3_per_atom": 24.03, "magnetic_order": "none", "formation_energy_with_spin_orbit_eV_per_atom": -1.71, "band_gap_with_spin_orbit_eV": 0.0, "states_at_fermi_level_with_spin_orbit_per_eV_per_atom": null, "dimensions_of_bonding": 3, "is_polar": false, "nearest_neighbours_Å": {"Li–O": 2.29, "Sr–O": 2.56, "Sr–Bi": 3.44}, "neighbours": {"Li": "2 O at 2.29 Å (180° apart), 8 Sr at 3.44 Å and 4 Bi at 3.62 Å", "Sr": "2 O at 2.56 Å (180° apart), 4 Li at 3.44 Å and 4 Bi at 3.44 Å", "Bi": "8 Sr at 3.44 Å and 4 Li at 3.62 Å [cuboctahedron]", "O": "2 Li at 2.29 Å (180° apart) and 4 Sr at 2.56 Å [OLi₂Sr₄ octahedron, uneven bonds]"}, "shortest_distances_of_other_pairs_Å": {"Sr–Sr": 3.62}, "lowest_mixture_of_other_formulas": [{"formula": "LiSrBi", "space_group": "Pnma", "share_of_atoms": 0.6, "formation_energy_eV_per_atom": -1.007, "structure_is_from": "the Materials Project"}, {"formula": "SrO", "space_group": "Fm-3m", "share_of_atoms": 0.4, "formation_energy_eV_per_atom": -2.976, "structure_is_from": "the Materials Project"}], "energy_above_that_mixture_meV_per_atom": 70}, "structure": {"cell": {"a": 5.121, "c": 4.581}, "sites": [["Li", "1a", 0, 0, 0], ["Sr", "2e", 0, 0.5, 0.5], ["Bi", "1c", 0.5, 0.5, 0], ["O", "1b", 0, 0, 0.5]], "relaxed_in": "r²SCAN", "before_relaxation": {"source": "a calculated one from the Alexandria database", "space_group": "P4/mmm", "cell": {"a": 5.165, "c": 4.595}, "sites": [["Li", "1a", 0, 0, 0], ["Sr", "2e", 0, 0.5, 0.5], ["Bi", "1c", 0.5, 0.5, 0], ["O", "1b", 0, 0, 0.5]]}}, "notes_on_the_results": {"notes": ["The values with spin–orbit coupling rest on a further run, with no atom moved. All the others leave it out. In our tests on six compounds, our DFT code and VASP differed by 0.01 eV per atom on average in the coupling's effect on the formation energy. Its states at the Fermi level have no value with spin–orbit coupling, since the mesh of k-points doesn't resolve so few.", "With a gap as narrow as this crystal's, r²SCAN can put the wrong valley lowest, as it does in Ge.", "No moments survive from a start with parallel spins.", "The band gap is direct, at Γ.", "With spin–orbit coupling any gap is at most 0.02 eV."]}, "run_times": {"relaxation_and_ground_state": ["The learned potential PET-MAD, first guess at the structure, which DFT may not use (5 atoms): 12 s on 4 vCPUs (AMD EPYC).", "Our DFT code, r²SCAN single point, 5 runs (5 atoms): from 5 s (96 k-points, light settings) to 8 s (300 k-points) on 4 vCPUs (Intel Xeon), summing to 30 s.", "Our DFT code, r²SCAN relaxation (5 atoms, 144 k-points, 4 steps): 12 s on 4 vCPUs (Intel Xeon).", "Our DFT code, r²SCAN single point with band energies, 2 runs (5 atoms, 180 k-points): 6 s (bands at 3 k-points) and 13 s (bands at 113 k-points) on 4 vCPUs (Intel Xeon).", "Our DFT code, r²SCAN+SOC single point with band energies (5 atoms, 96 k-points, bands at 9 k-points): 9 s on 4 vCPUs (Intel Xeon).", "Our DFT code, r²SCAN+SOC single point with density of states (5 atoms, 224 k-points, 1,792-point k-mesh for the density of states): 27 s on 16 vCPUs (Intel Xeon).", "Together these used 13 vCPU-minutes."]}}